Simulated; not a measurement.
{"formula": "Fe4SnSb12", "space_group": "Im-3", "property": "relaxed structure and formation energy", "method": {"name": "r²SCAN", "program": "dft", "known_error": "On magnetic metals in our tests, it missed measured formation enthalpies by 0.08 eV per atom and volumes by 2% on average. Its competing phases and elements may have used any of our builds. Put on one zero, their energies agreed within 0.13 meV per atom in nine of ten, but about one magnetic run in fifty ended in another state."}, "notes": ["A learned potential took the relaxation's first steps, and DFT finished it. No distortion of lower symmetry was looked for, except any that an order of spins or orbitals brings, so the crystal may be unstable against one.", "The values with spin–orbit coupling rest on a further run, with no atom moved and the spins started along c. All the others leave it out.", "The hull is built from a list of measured and predicted phases of these elements, in the same method. Most of those were relaxed by a learned potential and then loosely by DFT, which in a few left the potential's cell as it was.", "In our tests the cohesive energies of 22 transition metals missed by 0.4 eV per atom on average, and a compound carries its elements' errors in proportion.", "The states at the Fermi level are averaged over about 0.1 eV.", "Our list of phases has no other structure of this formula, so none was compared.", "r²SCAN puts the magnetic metals Cr, Fe and Co too low in energy beside many of their compounds, so one that has been made can seem unstable, most of all where that element is among its competing phases. In our tests, the formation energies of CoSb, Co₂P, Zr₂Co, HfCo₂, FeGe, FeSi and Cr₃Si lay about 0.1 to 0.2 eV per atom above measured ones, but those of Pt's alloys with Cr or Fe (CrPt₃, FePt, FePt₃ and Fe₃Pt) lay about as far below. r²SCAN puts grey tin, the reference for Sn, about 0.1 eV per atom too far below white tin, the metal (against the real difference in Mehl et al., arXiv:2010.07168). So a metal's formation energy can be about 0.1 eV too high for each Sn atom, as our fit to measured intermetallics also finds, with a wide scatter. That changes its energy above the hull only where elemental Sn is a competing phase.", "r²SCAN can give a metal moments that are too large, or that the real one lacks, and can choose the wrong order."], "structure": {"cell": {"a": 9.247}, "sites": [["Fe", "8c", 0.25, 0.25, 0.25], ["Sn", "2a", 0, 0, 0], ["Sb", "24g", 0, 0.1578, 0.3361]], "relaxed_in": "r²SCAN", "before_relaxation": {"source": "a calculated one from the Alexandria database", "space_group": "Im-3", "cell": {"a": 9.216}, "sites": [["Fe", "8c", 0.25, 0.25, 0.25], ["Sn", "2a", 0, 0, 0], ["Sb", "24g", 0, 0.161, 0.332]]}}, "values": {"formation_energy_eV_per_atom": 0.085, "energy_above_hull_meV_per_atom": 87, "cohesive_energy_eV_per_atom": 3.0, "band_gap_eV": 0.0, "states_at_fermi_level_per_eV_per_atom": 0.26, "unenhanced_sommerfeld_coefficient_mJ_per_K2_per_mol_of_atoms": 0.62, "density_g_per_cm3": 7.57, "volume_Å3_per_atom": 23.25, "magnetic_order": "antiferromagnetic", "kind_of_order_is_decided_in_this_method": true, "net_moment_μB_per_formula_unit": 0.0, "formation_energy_with_spin_orbit_eV_per_atom": 0.088, "band_gap_with_spin_orbit_eV": 0.0, "states_at_fermi_level_with_spin_orbit_per_eV_per_atom": 0.28, "dimensions_of_bonding": 3, "is_polar": false, "nearest_neighbours_Å": {"Fe–Sb": 2.59, "Sn–Sb": 3.43}, "neighbours": {"Fe": "6 Sb at 2.59 Å [octahedron, angles 85 to 95°]", "Sn": "12 Sb at 3.43 Å [distorted icosahedron]", "Sb": "2 Fe at 2.59 Å (126° apart), 2 Sb at 2.92 and 3.03 Å and 1 Sn at 3.43 Å"}, "lowest_mixture_of_other_formulas": [{"formula": "Sb", "share_of_atoms": 0.647}, {"formula": "Fe", "share_of_atoms": 0.235}, {"formula": "SnSb", "space_group": "C2/m", "share_of_atoms": 0.118, "formation_energy_eV_per_atom": -0.019, "structure_is_by_analogy": true}], "energy_above_that_mixture_meV_per_atom": 87}, "notes_on_the_results": {"notes": ["The formation energy is relative to ferromagnetic bcc Fe, grey Sn and rhombohedral Sb.", "The relaxed crystal is itself among the listed phases, one from Alexandria."]}, "run_times": {"relaxation_and_ground_state": ["The learned potential PET-OMat, first guess at the structure, which DFT may not use (17 atoms): 7 s on 4 vCPUs (AMD EPYC).", "r²SCAN single point, 5 runs (17 atoms): from 11 s (5×5×5 k-mesh, light settings) to 22 s (108 k-points, spin-polarised, light settings) on 4 vCPUs (AMD EPYC), summing to 86 s.", "r²SCAN single point, 9 runs (spin-polarised, light settings): from 8 s (17 atoms, 5×5×5 k-mesh) to 31 s (34 atoms, 54 k-points) on 16 vCPUs, summing to 2.8 min.", "r²SCAN relaxation, 8 runs (spin-polarised): from 22 s (17 atoms, 5×5×5 k-mesh, 6 steps) to 51 s (34 atoms, 54 k-points, 6 steps) on 16 vCPUs, summing to 4.7 min.", "r²SCAN single point with band energies (34 atoms, 108 k-points, bands at 32 k-points, spin-polarised): 70 s on 16 vCPUs (AMD EPYC).", "r²SCAN single point with density of states (34 atoms, 32 k-points, 256-point k-mesh for the density of states, spin-polarised): 34 s on 16 vCPUs (Intel Xeon).", "r²SCAN+SOC single point with density of states (34 atoms, 32 k-points, 256-point k-mesh for the density of states): 4.9 min on 16 vCPUs (AMD EPYC).", "Together these used 3.9 vCPU-hours."]}}